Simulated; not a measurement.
{"formula": "Ag3O", "space_group": "P2_1/m", "property": "Bader charges", "method": {"name": "r²SCAN, with Bader's analysis of the density", "program": "our DFT code", "known_error": "In our tests on over 100 crystals, our DFT code's and VASP's mean charges of an element differed by 0.01 e in the median, and by about 0.3 e at most, in perchlorates, where our DFT code's match a calculation with all the electrons."}, "notes": ["Sites are numbered by element in the order of the structure's list, and are given only where an element's atoms differ by 0.05 e or more.", "A Bader charge is not an oxidation state: in a salt it's usually smaller, and in an alloy it also counts how the atoms share the space.", "Our own script averages the atoms' charges, and gives any maximum of the density on a bond between two like atoms of a non-metal or metalloid to those atoms.", "Electrons between the atoms, as in an electride, count as an atom's unless the density has a maximum there."], "structure": {"cell": {"a": 6.187, "b": 2.985, "c": 6.733, "beta": 104.16}, "sites": [["Ag", "2e", 0.0833, 0.25, 0.3604], ["Ag", "2e", 0.2167, 0.25, 0.952], ["Ag", "2e", 0.6079, 0.25, 0.3312], ["O", "2e", 0.6898, 0.25, 0.7747]], "relaxed_in": "r²SCAN", "starting_structure": "a calculated one from the Alexandria database"}, "values": {"mean_charges_e": {"Ag": 0.34, "O": -1.02}, "charges_of_unlike_sites_e": {"Ag1": 0.3, "Ag2": 0.37, "Ag3": 0.36}, "mean_basin_volumes_Å3": {"Ag": 16.5, "O": 10.8}}, "ground_state": {"method": "r²SCAN", "program": "our DFT code", "energy_above_hull_meV_per_atom": 49, "magnetic_order": "none"}, "notes_on_the_results": {"notes": ["The remaining notes are on the crystal's structure and ground state.", "The crystal lies 49 meV per atom above another structure of this formula, a measured one (COD 7109278) in space group P-31m."]}, "run_times": {"this_property": ["Our DFT code, r²SCAN single point with Bader charges (8 atoms, 720 k-points): 13 s on 16 vCPUs (Intel Xeon)."]}}